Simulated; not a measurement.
{"formula": "CdBeTe2", "space_group": "Pna2_1", "property": "refractive index and optical absorption", "method": {"name": "r²SCAN+rVV10 by independent particles, moved to HSE06's gap, without excitons, local fields, phonons or spin–orbit coupling", "program": "dft", "known_error": "In our tests on 54 crystals with direct gaps over 1.2 eV, it missed the refractive index measured below the gap by 3% on average, while Abbe numbers were about a quarter too high, and absorption near the edge was often only half the measured."}, "notes": ["If p, d or f levels of Te form a band edge, spin–orbit coupling mixes them, which can brighten a weak or forbidden transition, though not one that parity forbids, and can shrink the spread between polarisations.", "The onsets share the error of HSE06's gap. In our tests on 150 semiconductors to which it gave 1 to 4 eV, HSE06 missed the measured gap by 0.3 eV on average, and was up to about 1 eV too narrow in ionic ones.", "The remaining notes are on the crystal's structure and ground state.", "The gap in r²SCAN+rVV10 is typically 20 to 30% too narrow, by our tests.", "With spin–orbit coupling a gap in r²SCAN+rVV10 is usually too narrow, so it needn't be nearer the real one than the gap without."], "caution": "Some of these results are doubtful; see the notes after them.", "values": {"refractive_index_at_long_wavelengths": 2.66, "electronic_permittivity": 7.09, "refractive_index_at_589_nm": 2.88, "refractive_index_at_589_nm_by_polarisation": {"along a": 2.83, "along b": 2.91, "along c": 2.9}, "birefringence_at_long_wavelengths": 0.052, "birefringence_at_589_nm": 0.074, "abbe_number": null, "onset_of_direct_absorption_at_1_per_μm_eV": 2.89, "onset_above_band_gap_eV": 0.15, "onset_of_direct_absorption_at_10_per_μm_eV": 3.47, "direct_absorption_at_589_nm_per_μm": 0, "efficiency_of_an_ideal_solar_cell_0.5_μm_thick_by_direct_absorption_percent": 5.8}, "structure": {"cell": {"a": 7.326, "b": 8.611, "c": 7.044}, "sites": [["Cd", "4a", 0.0871, 0.1232, 0], ["Be", "4a", 0.0735, 0.6261, 0.0023], ["Te", "4a", 0.0592, 0.6021, 0.6542], ["Te", "4a", 0.1062, 0.1479, 0.602]], "relaxed_in": "r²SCAN+rVV10", "starting_structure": "a calculated one from the Alexandria database"}, "ground_state": {"method": "r²SCAN+rVV10", "program": "dft", "energy_above_hull_meV_per_atom": 18, "magnetic_order": "none"}, "notes_on_the_results": {"notes": ["Every transition is moved up by 0.43 eV, which makes the least direct gap 2.73 eV, as in HSE06. That is also its band gap.", "The transition across r²SCAN+rVV10's least direct gap, at Γ, is forbidden or nearly so: its Kane energy 2|p|²/m is under 0.01 eV. The first transition at that point whose mean Kane energy is 1 eV or more lies 0.08 eV higher.", "Some polarisation reaches 1 per μm at 2.84 eV, and at 2.96 eV all of them do, a spread of 0.12 eV. By axis, it is first reached at 2.84 eV along a, 2.86 eV along b and 2.96 eV along c.", "Up to 10 eV, the mean ε₂, smoothed, has a peak of 14 at 5.7 eV.", "The mean index rises by 0.2009 from 656 to 486 nm, for an Abbe number of 9.4, which doesn't count, since the crystal absorbs at or near those wavelengths.", "Sunlight (AM1.5G) offers 3.7 mA/cm² above the band gap of 2.73 eV, of which a film 500 nm thick on a mirror, with no reflection at its front, absorbs 2.6. With only the radiative loss of a perfect absorber with that gap, a film's efficiency would be 5.8%.", "Spin–orbit coupling, which is left out, narrows the least direct gap by 0.32 eV, and may move the onsets by as much. A solar cell's efficiency could be far from this one."]}, "run_times": {"this_property": ["HSE06 single point with band energies (16 atoms, 24 k-points, bands at 4 k-points): 49 s on 16 vCPUs (AMD EPYC).", "r²SCAN+rVV10 single point with independent-particle optics, 2 runs (16 atoms, 36 k-points): 40 s (1 k-point for the optics, 30 empty bands) and 9.3 min (80 empty bands) on 4 vCPUs (AMD EPYC).", "Together these used 53 vCPU-minutes."]}}